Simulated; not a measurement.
{"material": "amorphous SiO₂/largely crystalline HfO₂ with an oxide layer of 75% Ti and 25% Ce", "family": "dipole layers between amorphous silica and largely crystalline hafnia", "design": {"dopant": "Ti", "codopant": "Ce", "share": 25}, "added_cations_1e14_per_cm2": {"Ce": 1.81, "Ti": 5.44}, "method": "Learned potentials made this structure. NEP89 quenched the two films, and PET-MAD relaxed them, and then, with every mass set to 25 u, melted the middle of the stack at 5000 K, held it at 3200 K for 4.5 ps, cooled it to 1400 K in 9 ps and then to 100 K, and relaxed it. r²SCAN at 500 eV (PAW, Γ point, dipole correction) then relaxed it for up to 12 steps, towards 0.12 eV/Å. Atoms tagged 0 stayed where the potentials put them, and those tagged 2 moved as one body. The undoped stacks' and crystalline oxides' values were calculated beforehand in the DFT code, with the same PAW files. A threshold shift is the vacuum step of a blank, which is the same stack with a layer of HfO₂, less this stack's.", "check_against_measurements": "This method missed its check: for six elements, differences between mean shifts were 0.32 V off, where 0.25 was allowed and predicting no change gives 0.44. That supports a large change's direction, and not its size. The other quantities are unchecked. No measured shift was compared for Ce. Measured with Ti alone, in other stacks: about +0.25 V for 1 nm of its oxide (Maeng et al., Applied Physics Letters 96, 082905, 2010).", "limits": "There is no silicon channel, gate metal or fixed charge, and the layer was put at the interface by hand. The potentials have no explicit long-range electrostatics. PET-MAD's energies favour large dipoles more than r²SCAN's do, so it probably exaggerates differences between layers. The slab's free faces can set its gap. The melt's height is fixed by an assumed volume for each oxide, which the added thickness mostly repeats.", "note": "This is one small glass. Its step scatters from glass to glass by 0.6 to 1.2 V, depending on the layer, so only the mean of many is a prediction. A state's shares are as the DFT code divides it among the atoms, and another division would give other shares.", "zero_of_the_shifts": "The blank only adds HfO₂ to HfO₂, which should shift nothing, yet its vacuum step lies 0.26 ± 0.05 V from that of the stack with no layer, for an unknown cause. So the zero of these shifts is unsure by about that much, and those from the blank were mostly more negative than the measured ones.", "threshold_shift_of_all_cells_V": {"mean": -0.278, "standard_error": 0.061, "cells": 122, "mean_from_the_stack_with_no_layer": -0.015}, "r2SCAN": {"vacuum_step_hafnia_less_silica_eV": -1.209, "slab_gap_eV": 1.204, "highest_filled_state_shares": {"Si": 0.0, "O": 0.95, "Hf": 0.05, "Ce": 0.0, "Ti": 0.0}, "lowest_empty_state_shares": {"Si": 0.0, "O": 0.04, "Hf": 0.0, "Ce": 0.96, "Ti": 0.0}, "threshold_shift_V": -0.723, "largest_force_left_eV_per_angstrom": 0.37, "dopants": {"Ce": {"effective_coordination_number": 4.67, "oxygen_bond_angstrom": 2.201, "share_of_its_oxygens_on_Si": 0.42, "share_of_its_oxygens_on_Hf": 0.42}, "Ti": {"effective_coordination_number": 4.04, "oxygen_bond_angstrom": 1.856, "share_of_its_oxygens_on_Si": 0.33, "share_of_its_oxygens_on_Hf": 0.33}}, "Si_O_Si_bridges": 43, "oxygens_on_one_Si": 10, "O_O_bonds": 0}, "structure_from_the_learned_potentials": {"cell_angstrom": [10.5, 10.5, 29.0], "elements": "Si O O O O Si Si O O O Si O Si O O Si Si O Si Si O O O O O O O Si O O Si O O O O O O O Si O Si Si O O Si O Si O O O O Si O O O O Si O O O Si O O Si O O Si O O Si Si Si O Hf Hf O O O O O O O O Hf O Hf O O O O O Hf O Hf O Hf O O O O O Hf Hf O O Hf Hf O O O O O Hf Hf O O O O Hf Hf O O O O Hf Hf O O O O Hf Hf O O Hf Hf O Hf Hf O O O Hf O Ce O Ti O O O O Ti Ti O Ti O O Ce O O Ti O O O O Ti O O", "tags": "000001011011011100101010101100101100001101100101011011011110000110100100221222121111112221212121122121112212111222111122122112111222222112212211111111111111111111111111", "positions_angstrom": [[2.89, 8.423, 5.714], [7.888, 6.806, 6.062], [8.286, 2.009, 7.04], [9.665, 8.575, 5.566], [4.387, 8.602, 5.138], [10.348, 1.783, 12.593], [6.776, 9.222, 8.595], [4.172, 3.505, 9.652], [10.35, 5.402, 12.603], [8.072, 8.752, 7.732], [8.255, 7.86, 14.747], [1.698, 7.044, 13.609], [1.938, 3.24, 6.781], [6.86, 0.035, 9.486], [7.462, 6.579, 18.737], [8.312, 5.529, 9.73], [1.843, 8.073, 8.255], [3.144, 2.26, 6.301], [8.027, 0.197, 13.325], [1.388, 6.0, 6.256], [6.172, 2.186, 10.496], [4.971, 0.527, 5.549], [7.816, 9.214, 13.985], [1.742, 9.541, 5.357], [8.965, 4.377, 10.66], [8.966, 5.626, 8.25], [8.352, 6.965, 10.599], [9.059, 4.424, 12.293], [0.643, 9.047, 7.714], [0.4, 2.81, 6.477], [0.572, 1.126, 9.938], [2.182, 4.626, 6.018], [2.247, 9.473, 12.252], [1.428, 1.808, 12.946], [7.006, 9.18, 5.304], [5.868, 2.868, 5.993], [1.496, 6.551, 7.787], [10.315, 5.756, 5.958], [1.296, 8.88, 11.064], [6.151, 8.142, 9.64], [8.16, 8.385, 6.137], [6.187, 0.612, 10.867], [7.331, 0.198, 11.902], [10.125, 0.452, 6.086], [8.85, 5.644, 6.627], [2.134, 1.662, 10.092], [0.329, 9.528, 6.176], [2.085, 8.137, 9.844], [4.987, 1.571, 8.052], [9.526, 3.092, 13.079], [0.184, 7.916, 11.73], [9.874, 1.693, 7.058], [0.538, 10.086, 10.351], [4.706, 0.243, 11.439], [2.157, 7.042, 5.278], [5.923, 6.929, 12.013], [6.687, 6.982, 10.591], [2.086, 4.146, 11.059], [3.422, 0.12, 14.243], [5.635, 9.435, 7.468], [4.702, 1.822, 6.46], [6.578, 3.609, 8.354], [3.113, 8.473, 7.331], [0.206, 6.93, 13.003], [10.159, 1.9, 10.995], [1.97, 3.516, 8.366], [2.589, 3.254, 9.825], [10.328, 1.296, 8.543], [8.047, 4.34, 6.163], [5.48, 2.722, 9.146], [7.188, 3.207, 6.885], [5.518, 9.542, 5.855], [3.596, 2.135, 22.034], [0.095, 0.665, 23.427], [1.737, 7.585, 18.381], [7.091, 2.134, 22.038], [5.34, 4.622, 23.804], [5.346, 7.063, 23.854], [5.354, 8.796, 20.202], [5.347, 9.872, 23.8], [5.085, 9.813, 16.278], [9.617, 7.263, 14.154], [8.953, 8.786, 20.06], [3.624, 10.031, 19.732], [2.178, 6.134, 19.513], [0.388, 4.972, 16.636], [0.092, 4.662, 21.847], [0.09, 7.386, 22.041], [0.1, 9.914, 21.842], [1.91, 0.736, 19.88], [1.848, 9.869, 23.798], [5.515, 7.62, 18.475], [3.592, 4.663, 21.848], [3.476, 4.724, 19.776], [0.093, 2.137, 22.04], [6.937, 4.859, 19.724], [9.333, 0.563, 16.016], [3.593, 7.384, 22.044], [8.841, 4.622, 23.802], [10.371, 6.62, 17.83], [7.097, 7.382, 22.035], [1.984, 2.213, 18.463], [8.858, 7.882, 18.214], [5.221, 1.855, 16.293], [1.847, 1.81, 23.85], [3.596, 0.664, 23.425], [5.378, 2.336, 18.383], [8.839, 7.066, 23.862], [5.402, 0.851, 19.85], [9.144, 4.06, 16.653], [8.683, 3.751, 19.946], [3.599, 9.908, 21.843], [7.094, 5.916, 23.431], [8.842, 3.252, 22.329], [5.136, 6.039, 19.634], [1.779, 8.77, 20.142], [2.106, 3.305, 20.223], [2.225, 6.39, 16.684], [7.092, 0.667, 23.429], [8.843, 8.502, 22.326], [3.597, 8.523, 18.283], [1.841, 4.618, 23.802], [8.847, 9.875, 23.794], [7.038, 9.129, 18.206], [8.93, 2.826, 18.205], [1.842, 8.5, 22.326], [1.468, 4.351, 15.008], [3.703, 0.868, 18.103], [8.442, 8.297, 16.273], [5.341, 1.815, 23.857], [5.342, 3.254, 22.329], [5.346, 8.5, 22.328], [1.837, 7.061, 23.856], [7.094, 9.912, 21.846], [0.088, 5.914, 23.432], [7.176, 10.396, 19.819], [5.344, 3.52, 20.189], [1.844, 3.252, 22.327], [3.59, 5.914, 23.434], [0.733, 3.739, 18.028], [8.841, 1.815, 23.856], [7.094, 4.66, 21.847], [0.057, 10.358, 19.816], [8.86, 0.894, 20.119], [7.086, 0.121, 16.18], [3.664, 3.505, 18.122], [3.303, 0.878, 12.56], [0.019, 1.32, 18.23], [7.244, 1.157, 14.339], [6.849, 3.742, 18.098], [7.34, 1.31, 18.075], [3.902, 0.658, 16.145], [0.419, 0.108, 16.558], [5.054, 6.54, 16.826], [3.774, 6.384, 15.65], [3.879, 2.504, 12.866], [4.489, 5.312, 14.159], [2.374, 4.055, 13.207], [1.924, 1.235, 16.442], [7.597, 4.831, 12.881], [2.4, 8.824, 14.132], [7.012, 6.829, 14.637], [9.619, 0.457, 13.159], [3.806, 7.99, 14.847], [6.656, 5.54, 9.816], [6.166, 5.82, 13.439], [1.231, 9.321, 15.38], [0.197, 9.238, 18.015]]}, "structure_after_r2SCAN": {"cell_angstrom": [10.5, 10.5, 29.0], "elements": "Si O O O O Si Si O O O Si O Si O O Si Si O Si Si O O O O O O O Si O O Si O O O O O O O Si O Si Si O O Si O Si O O O O Si O O O O Si O O O Si O O Si O O Si O O Si Si Si O Hf Hf O O O O O O O O Hf O Hf O O O O O Hf O Hf O Hf O O O O O Hf Hf O O Hf Hf O O O O O Hf Hf O O O O Hf Hf O O O O Hf Hf O O O O Hf Hf O O Hf Hf O Hf Hf O O O Hf O Ce O Ti O O O O Ti Ti O Ti O O Ce O O Ti O O O O Ti O O", "tags": "000001011011011100101010101100101100001101100101011011011110000110100100221222121111112221212121122121112212111222111122122112111222222112212211111111111111111111111111", "positions_angstrom": [[2.89, 8.423, 5.714], [7.888, 6.806, 6.062], [8.286, 2.009, 7.04], [9.665, 8.575, 5.566], [4.387, 8.602, 5.138], [10.61, 1.834, 12.59], [6.776, 9.222, 8.595], [4.219, 3.481, 9.666], [10.645, 5.447, 12.56], [8.072, 8.752, 7.732], [8.624, 7.867, 14.809], [2.017, 7.064, 13.547], [1.938, 3.24, 6.781], [6.937, -0.016, 9.546], [8.029, 6.451, 18.865], [8.434, 5.552, 9.769], [1.843, 8.073, 8.255], [3.144, 2.26, 6.301], [8.317, 0.22, 13.354], [1.388, 6.0, 6.256], [6.272, 2.181, 10.482], [4.971, 0.527, 5.549], [8.211, 9.229, 14.035], [1.742, 9.541, 5.357], [9.192, 4.439, 10.667], [8.966, 5.626, 8.25], [8.466, 7.035, 10.537], [9.348, 4.475, 12.294], [0.643, 9.047, 7.714], [0.4, 2.81, 6.477], [0.644, 1.126, 9.903], [2.182, 4.626, 6.018], [2.437, 9.532, 12.255], [1.693, 1.842, 12.932], [7.006, 9.18, 5.304], [5.868, 2.868, 5.993], [1.496, 6.551, 7.787], [10.315, 5.756, 5.958], [1.437, 8.943, 11.093], [6.186, 8.083, 9.606], [8.16, 8.385, 6.137], [6.357, 0.63, 10.93], [7.539, 0.287, 11.968], [10.125, 0.452, 6.086], [8.85, 5.644, 6.627], [2.214, 1.627, 9.989], [0.329, 9.528, 6.176], [2.139, 8.155, 9.841], [4.987, 1.571, 8.052], [9.821, 3.154, 13.099], [0.339, 8.001, 11.815], [9.874, 1.693, 7.058], [0.615, 10.105, 10.374], [4.902, 0.248, 11.539], [2.157, 7.042, 5.278], [6.142, 7.001, 12.079], [6.804, 7.001, 10.602], [2.155, 4.092, 11.058], [3.732, 0.12, 14.298], [5.635, 9.435, 7.468], [4.702, 1.822, 6.46], [6.578, 3.609, 8.354], [3.113, 8.473, 7.331], [0.496, 6.952, 13.024], [10.334, 1.952, 11.004], [1.97, 3.516, 8.366], [2.636, 3.22, 9.796], [10.328, 1.296, 8.543], [8.047, 4.34, 6.163], [5.519, 2.694, 9.151], [7.188, 3.207, 6.885], [5.518, 9.542, 5.855], [4.158, 2.013, 22.186], [0.657, 0.543, 23.579], [2.272, 7.476, 18.535], [7.653, 2.013, 22.19], [5.902, 4.5, 23.955], [5.908, 6.942, 24.006], [5.926, 8.655, 20.35], [5.909, 9.75, 23.952], [5.556, 9.719, 16.269], [9.955, 7.211, 14.227], [9.486, 8.678, 20.165], [4.167, 9.914, 19.882], [2.797, 6.043, 19.626], [0.897, 4.896, 16.751], [0.654, 4.541, 21.998], [0.652, 7.264, 22.193], [0.662, 9.792, 21.994], [2.484, 0.612, 20.044], [2.41, 9.747, 23.949], [6.047, 7.472, 18.625], [4.154, 4.542, 22.0], [4.034, 4.585, 19.929], [0.655, 2.016, 22.192], [7.51, 4.726, 19.88], [9.773, 0.596, 16.286], [4.155, 7.262, 22.196], [9.403, 4.5, 23.954], [10.891, 6.554, 17.962], [7.659, 7.26, 22.187], [2.587, 2.118, 18.593], [9.363, 7.804, 18.305], [5.722, 1.749, 16.428], [2.409, 1.689, 24.002], [4.158, 0.543, 23.577], [5.913, 2.188, 18.576], [9.401, 6.945, 24.013], [5.912, 0.701, 20.047], [9.817, 3.76, 17.034], [9.219, 3.568, 20.156], [4.161, 9.787, 21.995], [7.656, 5.794, 23.582], [9.404, 3.13, 22.481], [5.705, 5.874, 19.74], [2.281, 8.649, 20.276], [2.648, 3.187, 20.363], [2.717, 6.385, 16.743], [7.654, 0.545, 23.581], [9.405, 8.38, 22.478], [4.141, 8.415, 18.444], [2.403, 4.497, 23.954], [9.409, 9.753, 23.946], [7.519, 8.989, 18.316], [9.329, 2.503, 18.481], [2.404, 8.378, 22.478], [1.735, 4.39, 14.939], [4.257, 0.734, 18.226], [8.882, 8.262, 16.341], [5.903, 1.694, 24.008], [5.904, 3.133, 22.48], [5.908, 8.378, 22.479], [2.399, 6.939, 24.008], [7.656, 9.79, 21.997], [0.65, 5.793, 23.584], [7.677, 10.213, 19.961], [5.921, 3.384, 20.36], [2.406, 3.131, 22.478], [4.152, 5.792, 23.585], [1.824, 3.821, 17.932], [9.403, 1.693, 24.008], [7.656, 4.538, 21.999], [0.63, 10.268, 19.966], [9.374, 0.78, 20.16], [7.557, 0.037, 16.273], [4.312, 3.379, 18.302], [3.534, 0.913, 12.664], [0.625, 1.333, 18.429], [7.619, 1.138, 14.46], [7.408, 3.573, 18.278], [7.761, 1.098, 18.242], [4.402, 0.574, 16.238], [0.894, 0.051, 16.689], [5.555, 6.567, 16.888], [4.242, 6.44, 15.732], [4.12, 2.562, 12.928], [4.842, 5.353, 14.228], [2.641, 4.131, 13.166], [2.441, 1.096, 16.582], [7.906, 4.902, 12.91], [2.704, 8.831, 14.135], [7.337, 6.894, 14.68], [9.9, 0.504, 13.163], [4.118, 8.021, 14.863], [6.787, 5.493, 9.956], [6.478, 5.886, 13.482], [1.52, 9.31, 15.38], [0.722, 9.199, 18.126]]}, "run_times": ["melt and quench of 2 cells with the learned potential PET-MAD, 64 runs (168 atoms): 2,931 to 5,860 s each on 4 vCPUs (AMD EPYC).", "r²SCAN relaxation, 128 runs (168 atoms): 215 to 11,271 s each on 16 vCPUs (AMD EPYC, Intel Xeon).", "HSE06 single point, 4 runs (168 atoms): 455 to 694 s each on 16 vCPUs (AMD EPYC)."]}